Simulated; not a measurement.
{"formula": "Pt2AgAu", "space_group": "R-3m", "property": "Bader charges", "method": {"name": "r²SCAN, with Bader's analysis of the density", "program": "our DFT code", "known_error": "In our tests on over 100 crystals, our DFT code's and VASP's mean charges of an element differed by 0.01 e in the median, and by about 0.3 e at most, in perchlorates, where our DFT code's match a calculation with all the electrons."}, "notes": ["A Bader charge is not an oxidation state: in a salt it's usually smaller, and in an alloy it also counts how the atoms share the space.", "Our own script averages the atoms' charges, and gives any maximum of the density on a bond between two like atoms of a non-metal or metalloid to those atoms.", "Electrons between the atoms, as in an electride, count as an atom's unless the density has a maximum there.", "The values leave out spin–orbit coupling."], "caution": "The crystal's structure or ground state is in some doubt; see the notes after the results.", "structure": {"cell": {"a": 2.803, "c": 28.529}, "sites": [["Pt", "6c", 0, 0, 0.2506], ["Ag", "3a", 0, 0, 0], ["Au", "3b", 0, 0, 0.5]], "relaxed_in": "r²SCAN", "starting_structure": "a calculated one from the Alexandria database"}, "values": {"mean_charges_e": {"Pt": -0.15, "Ag": 0.23, "Au": 0.06}, "mean_basin_volumes_Å3": {"Pt": 17.0, "Ag": 14.7, "Au": 16.1}}, "ground_state": {"method": "r²SCAN", "program": "our DFT code", "energy_above_hull_meV_per_atom": 20, "magnetic_order": "none"}, "notes_on_the_results": {"notes": ["The remaining notes are on the crystal's structure and ground state.", "Another structure of this formula, one from our own calculations in space group P2/m, lies 20 meV per atom below the crystal."]}, "run_times": {"this_property": ["Our DFT code, r²SCAN single point with Bader charges (4 atoms, 3,456 k-points): 20 s on 4 vCPUs (AMD EPYC)."]}}